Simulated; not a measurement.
{"fragment": "C2", "formula": "C2", "covered_by": "CHC*, 4 in the cell, or 3.7 a nm²", "face": "Rh(211)", "about": "Part of a network of reactions for the thermal atomic layer deposition of Rh on itself. The slab was cut from the crystal at rev-vdW-DF2's lattice (a = 3.811 Å), and is 8.4 Å thick, with its lowest 50% of atoms held. It has (111) terraces three atoms wide, between (100) steps. In rev-vdW-DF2's tests of this slab with Cl, CO and an adatom, a finer k-mesh than the energies' moved an energy of adsorption by up to 0.02 eV (1.3%), a wider cell (where the site was the same) by 0.006 eV (0.4%), and more held layers by 0.03 eV (1.7%), where the percentages are of those energies' mean size. The clean slab has no moment in rev-vdW-DF2, but r²SCAN+rVV10 has a magnetic state that is 2 meV an atom lower, which isn't used.", "method": "Plane-wave PAW DFT in our DFT code. rev-vdW-DF2 made the structures and vibrations, from starts that learned potentials proposed, and r²SCAN+rVV10, optB88-vdW and RPBE are single points on those structures. optB88-vdW is close kin to rev-vdW-DF2, so their agreement shows little. RPBE has no dispersion, so it binds large fragments too weakly, to the slab and to each other. A star marks what is adsorbed. Energies are electronic, with no zero-point energy unless they say so. PET-MAD ran with D3 dispersion. The slab is Rh72, with its lowest 36 atoms held, in a cell of 1.07 nm² by 25 Å, with a dipole correction. Its k-mesh is 2×2 shifted for structures and 3×3 for energies, which are extrapolated from a Gaussian smearing of 0.2 eV. Each energy had a search for lower electronic states. rev-vdW-DF2's also tested for a magnet, and the other methods have spin only where it found one. In a bond or a structure the slab's atoms are marked (s) and the layer's (l), and z is from the slab's highest atom under the layer alone. Atoms count as bonded within 1.22 times the sum of their covalent radii plus 0.1 Å, and hollows of different stacking aren't told apart. Wavenumbers are with the slab held still, so by the reduced mass the stretch of a bond to one of its atoms is too low, by up to about half where that atom is much the lighter. The layer is held still too, so the stretch of a heavy atom's bond to one of its light atoms can be several times too low. The layer's copies are spectators, and whatever the equation names is added to them. Every structure has that same count, which stay whole on the slab but are arranged anew, and its energy is taken against the layer alone, as its own search arranged it, which needn't be the lowest way. What is added can squeeze the spectators into the rest of a small cell, which can cost more than on a wide face at this coverage. Only a metal atom that is added, bare or in a complex, may bond to spectators, and not if one of its ligands is their like. Any other bond to one counts as another species, and so as another step. Whether such a layer would form, or last at a process's temperature, isn't tested here.", "the_layer_alone_in_rev-vdW-DF2": {"copies_by_their_bonds": {"C to 2 Rh; C to 3 Rh": 4}}, "known_errors": ["Against 9 binding energies of H, O and small molecules on Ru, Rh and Ir, derived from measurements, the mean absolute error was 0.33 eV (29% of the mean size) in rev-vdW-DF2, 0.49 (43%) in r²SCAN+rVV10, 0.33 (29%) in optB88-vdW and 0.29 (25%) in RPBE. In rev-vdW-DF2, all of them were too strong. RPBE's error is mostly that of NH₃ and two alkanes, which it binds too weakly or not at all. In rev-vdW-DF2, 7 differences between them of over 0.2 eV (0.61 on average) were 25% off, and 100% had the right sign. So rev-vdW-DF2 missed our pass mark (0.2 eV and 25%, with differences under 50% off and 85% right in sign). Trends between faces are barely tested. No measured case had a halogen, a precursor or a large ligand, or was on Mo or a compound.", "No measured case had B, Si, P, a bare cluster or a C–C scission, and the error in an energy of formation grows with each atom.", "That check is of clean faces. Among spectators only two values were checked, water's binding among O on Ru and CO's barrier to burning among O on Rh (with 0.44 of a layer, against the measured 0.5), and the mean absolute error was 0.18 eV (20% of the mean size) in rev-vdW-DF2, 0.33 (37%) in r²SCAN+rVV10, 0.18 (21%) in optB88-vdW and 0.27 (30%) in RPBE. These are too few for a pass.", "A lower arrangement may exist. A fragment that is no step's reactant has seldom had such a start.", "Of 161 random states and tops on covered faces, a search twice as long from another seed found one lower by over 0.1 eV for 29 (18%), by 1.12 eV at most, and only a higher one for 25. It found one for 1 of the 2 that had none.", "In 14 random cases with no spin in the narrower cells, VASP's r²SCAN+rVV10 gave the saddles' heights over their two ends within 0.008 eV of this program's on average (1.0% of their mean size), and 0.04 eV at worst."], "search": "The learned potential PET-MAD relaxed 68 starts, and then 32 changes to the lowest. Another learned potential relaxed the lowest again. DFT relaxed 5 of the proposed structures.", "reaction": "2 CH4(g) → C2* + 4 H2(g)", "its_energy_eV": {"covered": {"rev-vdW-DF2": 3.58, "r²SCAN+rVV10": 3.85, "optB88-vdW": 3.7, "RPBE": 4.31, "range": "0.73 eV, 19% of their mean size (0.27 eV without RPBE)", "signs": "agree"}, "clean": {"rev-vdW-DF2": 2.44, "r²SCAN+rVV10": 2.59, "optB88-vdW": 2.57, "RPBE": 3.19}}, "rise_from_the_clean_face_eV": {"rev-vdW-DF2": 1.14, "r²SCAN+rVV10": 1.26, "optB88-vdW": 1.13, "RPBE": 1.12, "range": "0.14 eV, 12% of their mean size (0.13 eV without RPBE)", "signs": "agree"}, "in_rev-vdW-DF2": {"bonded": "C to 3 Rh (×2)", "bonded_on_the_clean_face": "C to 2 Rh; C to 3 Rh", "bonds_to_the_slab_Å": {"C1–Rh(s)": [1.93, 2.07, 2.16], "C2–Rh(s)": [1.95, 2.0, 2.5]}, "own_bonds_Å": {"C1–C2": 1.36}, "bader_charge_e": -0.63, "bader_charges_e": {"C1": -0.36, "C2": -0.27}, "work_function_eV": {"the_layer_alone": 4.57, "with_it": 4.74}, "wavenumbers_cm-1": "284 340 409 444 576 1284", "to_the_nearest_spectators_Å": ["C2–C(l) 2.88", "C1–C(l) 4.03", "C2–C(l) 5.11"], "structure_Å": "C1 0.00 0.00 -0.07; C2 -0.79 -1.02 0.39; Rh(s) -1.40 0.61 -1.60; Rh(s) 0.68 -1.15 -1.64; Rh(s) 1.04 1.45 -0.80; Rh(s) -0.74 -2.90 -0.13; Rh(s) -2.75 -1.09 -0.01; C(l) -2.93 0.85 0.81; C(l) 3.88 0.64 0.83; C(l) 3.14 -4.26 0.80"}, "run_times": ["a search for a fragment's layers with the learned potential PET-MAD (126 atoms): 5,119 s on 16 vCPUs (AMD EPYC).", "anneals by molecular dynamics, and relaxations with a learned potential, and not DFT (84 atoms): 126 s on one shared H100.", "relaxations with a learned potential, and not DFT, 2 runs (84 to 86 atoms): 1 to 2 s each on one shared H100.", "rev-vdW-DF2 relaxation of a slab in our DFT code, 9 runs (84 to 86 atoms): 75 to 241 s each on 16 vCPUs (AMD EPYC, Intel Xeon).", "rev-vdW-DF2 single point on a slab in our DFT code, with a search for lower electronic states, 4 runs (84 to 86 atoms): 45 to 452 s each on 16 vCPUs (AMD EPYC, Intel Xeon).", "a search for a fragment's poses with the learned potential PET-MAD (74 atoms): 75 s on 16 vCPUs (AMD EPYC).", "a search for a fragment's poses among spectators with the learned potential PET-MAD (86 atoms): 312 s on 16 vCPUs (Intel Xeon).", "r²SCAN+rVV10 single point on a slab in our DFT code, with a search for lower electronic states, 2 runs (84 to 86 atoms): 376 to 659 s each on 16 vCPUs (Intel Xeon).", "optB88-vdW single point on a slab in our DFT code, with a search for lower electronic states, 2 runs (84 to 86 atoms): 132 to 165 s each on 16 vCPUs (Intel Xeon).", "RPBE single point on a slab in our DFT code, with a search for lower electronic states, 2 runs (84 to 86 atoms): 44 to 55 s each on 16 vCPUs (AMD EPYC, Intel Xeon).", "rev-vdW-DF2 force constants of an adsorbate by finite differences in our DFT code (86 atoms): 892 s on 16 vCPUs (Intel Xeon)."]}